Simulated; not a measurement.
{"formula": "Sr2SnO4", "space_group": "P4_2/ncm", "property": "dielectric response", "method": {"name": "r²SCAN perturbation theory, at 0 K", "program": "dft", "known_error": "In our tests against measurements, in r²SCAN, electronic permittivities of main-group and closed-shell compounds were typically 4% too high (65 crystals), and static ones under 20 were 4% off (85, mostly measured at room temperature)."}, "notes": ["The indices and the reflectance, at normal incidence, hold well below the gap and above the vibrations, and the polarisability is by Clausius and Mossotti's relation. A single permittivity is a mean over directions, and the single index and the reflectance follow from the mean electronic permittivity. The principal indices are listed lowest first, and the birefringence is their spread.", "Tensors have x along a and y in the plane of a and b, and a Born tensor is that of the atom at its site's listed position, with a row for each direction of the field. An element's sites are numbered in the structure's order.", "The listed frequencies are harmonic, at Γ and transverse, with each degenerate set given once. Stability away from Γ wasn't calculated.", "The values leave out spin–orbit coupling.", "The remaining notes are on the crystal's structure and ground state.", "The gap in r²SCAN is typically 20 to 30% too narrow, by our tests."], "structure": {"origin_choice": 2, "cell": {"a": 5.772, "c": 12.501}, "sites": [["Sr", "8i", 0.0117, 0.0117, 0.1468], ["Sn", "4c", 0, 0, 0.5], ["O", "4a", 0.75, 0.25, 0], ["O", "4e", 0.25, 0.25, 0.4752], ["O", "8i", 0.0365, 0.0365, 0.6628]], "relaxed_in": "r²SCAN", "starting_structure": "a calculated one from the Materials Project"}, "values": {"static_permittivity": 14.4, "electronic_permittivity": 3.64, "ionic_permittivity": 10.8, "refractive_index": 1.91, "principal_refractive_indices": [1.906, 1.906, 1.909], "birefringence": 0.004, "reflectance_below_the_gap": 0.097, "electronic_polarisability_Å3_per_formula_unit": 11.6, "static_permittivity_tensor": [[16.1, 0, 0], [0, 16.1, 0], [0, 0, 11.0]], "electronic_permittivity_tensor": [[3.63, 0, 0], [0, 3.63, 0], [0, 0, 3.65]], "born_charges_e": [{"site": "Sr", "mean": 2.43, "tensor": [[2.35, 0.05, 0.02], [0.05, 2.35, 0.02], [-0.01, -0.01, 2.6]]}, {"site": "Sn", "mean": 4.06, "tensor": [[4.28, 0.01, -0.05], [0.01, 4.28, -0.05], [0.16, 0.16, 3.62]]}, {"site": "O1", "mean": -2.26, "tensor": [[-2.55, -0.68, 0], [-0.68, -2.55, 0], [0, 0, -1.67]]}, {"site": "O2", "mean": -2.26, "tensor": [[-2.55, -0.62, 0], [-0.62, -2.55, 0], [0, 0, -1.69]]}, {"site": "O3", "mean": -2.2, "tensor": [[-1.94, 0.01, 0], [0.01, -1.94, 0], [0.02, 0.02, -2.73]]}], "infrared_active_frequencies_cm-1": [67, 128, 129, 140, 147, 181, 212, 228, 231, 253, 264, 271, 281, 344, 360, 548, 550, 638, 686], "permittivity_that_each_adds": [0.0, 0.0, 0.11, 2.74, 1.08, 1.11, 0.18, 0.35, 0.04, 1.81, 0.58, 0.07, 1.24, 0.62, 0.13, 0.0, 0.35, 0.18, 0.17], "other_optical_frequencies_cm-1": [56, 82, 103, 104, 107, 112, 118, 121, 127, 128, 131, 144, 147, 167, 167, 170, 175, 201, 211, 218, 222, 241, 249, 264, 274, 333, 334, 346, 352, 358, 361, 373, 390, 419, 495, 554, 573, 603, 634, 761], "highest_polar_longitudinal_frequency_cm-1": 735}, "ground_state": {"method": "r²SCAN", "program": "dft", "energy_above_hull_meV_per_atom": 0, "magnetic_order": "none"}, "notes_on_the_results": {"notes": ["Of the 10.8 that the ions add to the mean permittivity, 2.74 comes from the vibration at 140 cm⁻¹ (kinetic energy 54% Sr, 29% Sn and 17% O), 1.81 from that at 253 cm⁻¹ (82% O and 17% Sn) and 1.24 from that at 281 cm⁻¹ (79% O and 19% Sn). The lowest vibration that adds 0.1 or more is at 129 cm⁻¹ (88% Sr), and adds 0.11. The polar vibrations' mean frequency, weighted by what each adds and taken over inverse squares, is 189 cm⁻¹.", "The lowest optical vibration's kinetic energy is 71% O and 29% Sr, and the highest one's 100% O.", "The structure's symmetry forbids piezoelectricity."]}, "run_times": {"this_property": ["r²SCAN DFPT Γ-point phonons, permittivity and Born charges with their ground state (28 atoms, 32 k-points, 128-point k-mesh for the field's response in a reduced basis): 9.7 min on 16 vCPUs (AMD EPYC)."]}}